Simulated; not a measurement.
{"film": "amorphous TiSi₂O₆", "guest": "Co", "charge": "+2", "method": "Plane-wave PAW DFT in our DFT code, at Γ, in fixed periodic cells with one added atom of the guest. Many starts were proposed by a learned potential, and r²SCAN found every structure here, with a cutoff of 330 eV, coarse grids and a held total spin. Energies are single points at those structures, with a free spin and the program's search for lower electronic states, in r²SCAN, r²SCAN+rVV10 and PBEsol at 570 eV, and in HSE06 and DD-PBE0 at 510 eV. (The cutoffs are smooth, and the program's warnings quote their upper ends, 10% higher.) Another method may prefer another site, spin or path than r²SCAN's. DD-PBE0 is PBE0 with 1/ε∞ of exact exchange, here 0.37. A full shell with a wide gap was tested for a magnetic state only in r²SCAN. There is no spin–orbit coupling, and no thermal or zero-point term. A cell's highest filled and lowest empty Kohn–Sham levels are given where they lie at the guest, shifted for its images, which can put them outside the gap.", "cells": "The film is modelled by 5 periodic cells, with no surface, which were chosen from 8 for a low energy and a wide gap. They were quenched from the melt, with springs to keep hot anions from pairing: 3 by the learned potential NEP89, under 1 GPa, at a median of about 10 K/ps and 2 by the learned potential PET-MAD-S 1.6 at a median of about 300 K/ps. The learned potential PET-MAD-S 1.6 then annealed each briefly and kept whichever of 210 or more local disturbances lowered it, and r²SCAN+rVV10 relaxed it to zero stress. This record uses 2 of them.", "check_against_measurements": "This film and charge haven't been checked. In the method's main check, which it missed, singly charged ions' barriers in SiO₂ and As₂Se₃ were about a quarter too low. Six looser comparisons were from 56% too low to 31% too high, and four disputed or doubtful measurements were missed by factors of 2 to 9.", "known_errors": "Cells' barriers scatter by a median 21% of their mean. A missed chain leaves a barrier too high, and a missed site too low. Searched twice as hard from another seed, 11 barriers under 2.8 eV moved by a mean of 7% (37% at worst). Higher ones are usually too high: 11 moved by a mean of 12% (39% at worst), mostly downwards. The RPA, at r²SCAN's structures, differed from 113 full shells' barriers by a mean of 4%, and VASP's r²SCAN from 14 barriers by 1%. In cells four times as large, 9 barriers at charge +1 moved by a mean of 1.4%, and 3 other saddles weren't found again. Real films have rarer and deeper traps, and other defects, than a few small cells do.", "film_alone": {"atoms_in_a_cell": {"O": 72, "Si": 24, "Ti": 12}, "density_g_per_cm3": 2.47, "r²SCAN_permittivity_at_Γ_as_a_median_of_three_cells": {"static": 5.7, "optical": 2.7}, "gap_at_Γ_eV": {"r²SCAN": 3.78, "r²SCAN+rVV10": 3.78, "PBEsol": 3.38, "HSE06": 5.08, "DD-PBE0": 7.1}}, "definitions": "A cell's barrier is the highest top on the lowest chain of hops found that takes the guest from its lowest site to a site at least 10 Å away, and counts from the lowest site. The search, in r²SCAN, pulled the guest from the low sites in many directions, ran elastic bands between some of them, converged the saddles that mattered, and relaxed to both sides of each. The other methods were run only at the first site and r²SCAN's one or two highest tops, so they can miss their own highest. It's that atom's own barrier, with no field and no other defect. The charge is the whole cell's, and the barrier has no correction for its images. The film's strain energy is that of its atoms as they stand, with the guest taken away, over the untouched film. Its lasting change compares the last site with the first, each emptied and relaxed. Two of the film's atoms count as bonded up to 0.33 Å over their covalent radii's sum, unless both are Si, Ge, B or P and they share two or more N, O or C neighbours. A bond is listed as broken or made only if their distance also changes by over 0.5 Å, and a metal's contacts with metals, Si or Ge aren't listed.", "this_charge's_mean_energy_over_the_stablest_at_mid-gap_eV": {"r²SCAN": 0.0, "HSE06": 0.0}, "mean_barrier_eV": {"r²SCAN": 1.47, "r²SCAN+rVV10": 1.48, "PBEsol": 1.38, "HSE06": 1.56, "DD-PBE0": 1.63}, "methods_spread_percent_of_r²SCAN's": 17, "methods_agree_on_the_cells'_order": true, "rates": {"about": "log₁₀ of the rate a second of such a move, from each method's mean barrier, with an assumed prefactor of 10¹³ a second, no field, and the film and the charge unchanged. An error of 0.2 eV is 1.5 powers of ten at 400 °C.", "100 °C": {"r²SCAN": -6.9, "r²SCAN+rVV10": -7.0, "PBEsol": -5.6, "HSE06": -8.1, "DD-PBE0": -9.0, "r²SCAN's_slowest_and_fastest_cells": [-8.1, -5.5]}, "400 °C": {"r²SCAN": 2.0, "r²SCAN+rVV10": 1.9, "PBEsol": 2.7, "HSE06": 1.3, "DD-PBE0": 0.8, "r²SCAN's_slowest_and_fastest_cells": [1.3, 2.7]}}, "by_cell": {"cell 1": {"search": "212 pulls and 14 bands met 89 sites and 18 converged saddles, in 7,042 force calls, of which the last 3,791 gained little or nothing.", "barrier_eV": {"r²SCAN": 1.56, "r²SCAN+rVV10": 1.59, "PBEsol": 1.51, "HSE06": 1.69, "DD-PBE0": 1.78}, "r²SCAN": {"lowest_site": {"film's_bonds_changed": {"broken": {"Ti–O": 2}, "made": {"Ti–O": 4}}, "neighbours_Å": "O 1.86, O 2.03, O 2.05, O 2.12", "guest's_Bader_charge_e": 1.39, "cell's_moment_μB": 3.0, "guest's_Hirshfeld_moment_μB": 2.66, "highest_filled_level": {"over_the_film's_valence_edge_eV": 0.46, "share_on_the_guest": 0.76}, "film's_strain_energy_eV": 3.32, "atoms_within_3.6_Å_of_the_guest_xyz": "O -1.71 -0.66 -0.28; O 1.42 0.96 1.09; O 0.34 -1.06 1.72; O 0.86 -0.33 -1.91; O 0.47 -2.62 -0.69; Si 1.18 0.05 2.65; Si 0.51 -1.93 -2.13; Ti 0.24 -2.87 1.12; O -2.00 2.14 -1.34; Si -3.19 -0.62 0.33; Si 2.51 2.22 1.04"}, "highest_top": {"distance_from_the_lowest_site_Å": 1.9, "film's_bonds_changed_since_then": {"broken": {"Si–O": 1}}, "neighbours_Å": "O 1.73, O 1.88, O 2.04, O 2.50, Ti 2.50", "guest's_Bader_charge_e": 1.34, "cell's_moment_μB": 3.0, "guest's_Hirshfeld_moment_μB": 2.59, "highest_filled_level": {"over_the_film's_valence_edge_eV": -0.08, "share_on_the_guest": 0.63}, "lowest_empty_level": {"over_the_film's_valence_edge_eV": 1.83, "share_on_the_guest": 0.68}, "film's_strain_energy_eV": 4.12, "atoms_within_3.6_Å_of_the_guest_xyz": "O -1.38 1.01 -0.25; O 1.62 -0.88 -0.40; O -0.39 -1.37 1.46; O 0.12 -0.42 -2.46; Ti 1.51 -1.22 1.58; O 1.38 0.59 2.05; Si 1.69 -0.36 -1.94; Si -2.74 1.03 0.59; O 2.19 1.15 -2.01; O -2.61 0.22 2.01; Ti -1.66 -1.11 2.76; Si -1.03 0.46 -3.26"}, "hops": [{"top_eV": 1.56, "neighbours_at_the_top_Å": "O 1.73, O 1.88, O 2.04, O 2.50, Ti 2.50", "next_site_eV": 0.17, "neighbours_there_Å": "O 1.87, O 2.07, O 2.08, O 2.15, O 2.22, O 2.29", "guest_moves_Å": 3.5, "film's_largest_move_Å": 0.7}, {"top_eV": 1.22, "neighbours_at_the_top_Å": "O 1.89, O 1.98, O 2.13, O 2.24", "next_site_eV": 0.56, "neighbours_there_Å": "O 1.97, O 2.05, O 2.06, O 2.13", "guest_moves_Å": 3.3, "film's_largest_move_Å": 1.2, "lesser_sites_passed": 1}, {"top_eV": 1.5, "neighbours_at_the_top_Å": "O 2.00, O 2.03, O 2.11, O 2.18, O 2.29, Si 2.40", "next_site_eV": 0.1, "neighbours_there_Å": "O 1.87, O 1.96, O 2.10, O 2.20, O 2.27", "guest_moves_Å": 5.5, "film's_largest_move_Å": 1.0, "lesser_sites_passed": 4}], "film's_bonds_changed_at_the_end": {"broken": {"Si–O": 1, "Ti–O": 3}, "made": {"Ti–O": 1}}, "lasting_change_in_the_film_eV": 0.0}}, "cell 2": {"search": "301 pulls and 14 bands met 108 sites and 29 converged saddles, in 9,849 force calls, of which the last 4,241 gained little or nothing.", "barrier_eV": {"r²SCAN": 1.37, "r²SCAN+rVV10": 1.36, "PBEsol": 1.25, "HSE06": 1.43, "DD-PBE0": 1.48}, "r²SCAN": {"lowest_site": {"film's_bonds_changed": "none", "neighbours_Å": "O 1.93, O 2.01, O 2.04, O 2.05", "guest's_Bader_charge_e": 1.39, "cell's_moment_μB": 3.0, "guest's_Hirshfeld_moment_μB": 2.67, "highest_filled_level": {"over_the_film's_valence_edge_eV": -0.35, "share_on_the_guest": 0.8}, "lowest_empty_level": {"over_the_film's_valence_edge_eV": 1.89, "share_on_the_guest": 0.81}, "film's_strain_energy_eV": 1.92, "atoms_within_3.6_Å_of_the_guest_xyz": "O 1.42 1.10 -0.70; O 1.16 -0.64 1.51; O -1.35 1.09 1.06; O -0.95 -0.58 -1.72; O -1.31 1.92 -1.43; Si -1.03 0.82 -2.61; Si -2.25 1.90 -0.10; Ti 2.72 1.12 0.64; Si 2.44 -1.64 1.12; Si -1.88 0.55 2.57; O -2.42 -0.91 2.22; O 2.01 -2.80 0.10; O 0.43 1.10 -3.29; O -0.55 0.49 3.47; Ti -1.90 -2.23 -2.01; O 3.49 -0.52 0.54; Ti 1.26 0.43 3.34"}, "highest_top": {"distance_from_the_lowest_site_Å": 2.1, "film's_bonds_changed_since_then": "none", "neighbours_Å": "O 1.90, O 1.95, O 2.05", "guest's_Bader_charge_e": 1.38, "cell's_moment_μB": 3.0, "guest's_Hirshfeld_moment_μB": 2.66, "lowest_empty_level": {"over_the_film's_valence_edge_eV": 1.18, "share_on_the_guest": 0.79}, "film's_strain_energy_eV": 2.28, "atoms_within_3.6_Å_of_the_guest_xyz": "O 1.07 -0.72 -1.39; O -1.81 -0.49 0.54; O 1.51 -0.14 1.38; O -1.58 -0.02 -1.99; Ti 2.38 -1.06 -0.15; Si -2.71 -0.01 -0.80; O 1.01 -2.52 0.90; Ti 0.83 -1.52 2.56; O 0.59 2.30 2.16; O -0.96 -1.48 2.78; Si -2.33 -1.28 1.94; O 1.58 1.63 -2.49; O -3.10 1.48 -0.43; Ti 1.61 -0.01 -3.17"}, "hops": [{"top_eV": 1.37, "neighbours_at_the_top_Å": "O 1.90, O 1.95, O 2.05", "next_site_eV": 0.86, "neighbours_there_Å": "O 2.03, O 2.04, O 2.04, O 2.05", "guest_moves_Å": 2.9, "film's_largest_move_Å": 0.7}, {"top_eV": 1.17, "neighbours_at_the_top_Å": "O 2.02, O 2.06, O 2.12, O 2.21", "next_site_eV": 0.81, "neighbours_there_Å": "O 1.97, O 1.99, O 1.99, O 2.24", "guest_moves_Å": 3.2, "film's_largest_move_Å": 0.6, "lesser_sites_passed": 3}, {"top_eV": 1.16, "neighbours_at_the_top_Å": "O 1.85, O 2.00, O 2.09", "next_site_eV": 0.72, "neighbours_there_Å": "O 2.02, O 2.08, O 2.17, O 2.24, O 2.25", "guest_moves_Å": 4.6, "film's_largest_move_Å": 1.2, "lesser_sites_passed": 5}, {"top_eV": 1.06, "neighbours_at_the_top_Å": "O 2.01, O 2.08, O 2.20, O 2.40, O 2.50", "next_site_eV": 0.41, "neighbours_there_Å": "O 2.02, O 2.02, O 2.05, O 2.07", "guest_moves_Å": 1.7, "film's_largest_move_Å": 0.6}, {"top_eV": 0.89, "neighbours_at_the_top_Å": "O 2.00, O 2.01, O 2.03, O 2.43, O 2.51", "next_site_eV": 0.62, "neighbours_there_Å": "O 2.05, O 2.06, O 2.06, O 2.18, O 2.20", "guest_moves_Å": 2.2, "film's_largest_move_Å": 0.7}], "film's_bonds_changed_at_the_end": {"made": {"Ti–O": 3}}, "lasting_change_in_the_film_eV": 0.0}}}, "run_times": ["further relaxations at one charge, in r²SCAN at the searches' cutoff, in our DFT code, 2 runs (109 atoms): 170 to 208 s each on one H100.", "a stretch of the search for hops, in r²SCAN at the searches' cutoff, in our DFT code, 3 runs (109 atoms): 33 to 4,260 s each on one H100.", "single points in r²SCAN, with the search for lower states, in our DFT code, 6 runs (108 to 109 atoms): 206 to 1,356 s each on 8 vCPUs (AMD EPYC 9755).", "single points in r²SCAN, then r²SCAN+rVV10, then PBEsol, with the search for lower states, in our DFT code, 5 runs (109 atoms): 338 to 1,070 s each on 8 vCPUs (AMD EPYC 9755).", "single points in HSE06, then DD-PBE0, with the search for lower states, in our DFT code, 5 runs (109 atoms): 40 to 69 s each on one H100.", "relaxations of the film with the guest taken out, in r²SCAN at the searches' cutoff, in our DFT code, 2 runs (108 atoms): 297 to 360 s each on 4 vCPUs (AMD EPYC 9755).", "bands that could complete a lower chain, in r²SCAN at the searches' cutoff, in our DFT code (109 atoms): 94 s on one H100."]}